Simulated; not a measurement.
{"formula": "Sr2PbTiO6", "space_group": "P2_1/c", "property": "effective masses", "method": {"name": "r²SCAN without spin–orbit coupling or phonons, as the bare bands' conductivity masses, averaged over each edge's carriers at 300 K", "program": "The DFT code and BoltzTraP2 26.3.1", "known_error": "We have no test on bands as narrow as its holes', whose masses depend strongly on the functional, and whose real carriers often hop as small polarons, while in our tests the electrons' masses of 12 semiconductors were 8% off HSE06's."}, "notes": ["A carrier's mass is the harmonic mean over directions.", "The distance to the next band is the least at one k-point, among the states within 0.1 eV of the edge.", "Coordinates of k are in the reciprocal axes of the conventional cell.", "The remaining notes are on the crystal's structure and ground state.", "The gap in r²SCAN is typically 20 to 30% too narrow, by our tests."], "caution": "Some of these results are doubtful; see the notes after them.", "structure": {"cell": {"a": 5.717, "b": 5.737, "c": 9.888, "beta": 125.14}, "sites": [["Sr", "4e", 0.2563, 0.0298, 0.7503], ["Pb", "2a", 0, 0, 0], ["Ti", "2d", 0.5, 0, 0.5], ["O", "4e", 0.1936, 0.0147, 0.2623], ["O", "4e", 0.2639, 0.7049, 0.0353], ["O", "4e", 0.3337, 0.2277, 0.0372]], "relaxed_in": "r²SCAN", "starting_structure": "a calculated one from the Alexandria database"}, "values": {"electron_mass_mₑ": 0.5, "electron_masses_by_direction_mₑ": {"at 6° from the normal to the ab plane": 0.46, "along b": 0.5, "at 6° from a": 0.53}, "electron_density_of_states_mass_mₑ": 0.59, "effective_density_of_conduction_states_at_300_K_per_cm3": 1.1e+19, "conduction_bottom_at": "Γ", "distance_to_the_next_conduction_band_eV": 0.0, "hole_mass_mₑ": 3.0, "hole_masses_by_direction_mₑ": {"at 15° from a": 2.8, "along b": 2.9, "at 15° from the normal to the ab plane": 3.4}, "hole_density_of_states_mass_mₑ": 8.7, "effective_density_of_valence_states_at_300_K_per_cm3": 6.4e+20, "valence_top_at": "near k = (0.29, 0.26, −0.23)", "distance_to_the_next_valence_band_eV": 0.0}, "ground_state": {"method": "r²SCAN", "program": "dft", "energy_above_hull_meV_per_atom": 33, "magnetic_order": "none"}, "notes_on_the_results": {"notes": ["HSE06 puts the valence top at zone-boundary point k = (0.5, 0, 0), so the holes' masses may differ from these."]}, "run_times": {"this_property": ["r²SCAN single point with band energies, 6 runs (20 atoms, 36 k-points): from 6 s (bands at 63 k-points) to 16 s (bands at 320 k-points) on 16 vCPUs, summing to 73 s.", "r²SCAN single point with band energies (20 atoms, 36 k-points, bands at 1 k-point): 5 s on 4 vCPUs (AMD EPYC).", "BoltzTraP2, band interpolation and Boltzmann transport (20 atoms, 11 bands, 666 irreducible k-points): 29 s on 4 vCPUs (Intel Xeon).", "Together these used 22 vCPU-minutes."]}}